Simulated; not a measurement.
{"formula": "Mg14TiCu", "space_group": "Amm2", "property": "electric field gradients and quadrupole couplings", "method": {"name": "r²SCAN", "program": "dft", "known_error": "In our tests on 74 crystals, none a known magnet or with a U, 83 quadrupole couplings lay typically 10% from the measured ones, but small ones can be far off, and in four salts with nearly degenerate d orbitals Fe's Mössbauer splittings were mostly 1.6 to 3 times too large."}, "notes": ["The gradients are for atoms at rest. Vzz is the tensor's principal value of largest size. A coupling is the size of eQVzz/h, for the isotope's tabulated quadrupole moment Q (Stone, IAEA, INDC(NDS)-0833, 2021). A site's number counts its element's sites in the structure's order.", "The gradients are those of the magnetic state, whose order, uneven filling of the orbitals or slight distortion can give a site a gradient or an asymmetry that the structure's symmetry forbids. Where it makes a site's atoms differ, the largest is given. An NQR line leaves out the hyperfine field of that order, which would split it.", "The remaining notes are on the crystal's structure and ground state.", "r²SCAN can give a metal moments that are too large, or that the real one lacks, and can choose the wrong order."], "caution": "Some of these results are doubtful; see the notes after them.", "structure": {"cell": {"a": 9.951, "b": 6.216, "c": 10.948}, "sites": [["Mg", "2a", 0, 0, 0], ["Mg", "2a", 0, 0, 0.4987], ["Mg", "4c", 0.2502, 0, 0.6631], ["Mg", "4c", 0.268, 0, 0.1574], ["Mg", "4d", 0, 0.2466, 0.2505], ["Mg", "4e", 0.5, 0.2417, 0.7559], ["Mg", "8f", 0.2618, 0.2497, 0.9179], ["Ti", "2b", 0.5, 0, 0.5084], ["Cu", "2b", 0.5, 0, 0.9936]], "relaxed_in": "r²SCAN", "starting_structure": "a calculated one from the Alexandria database"}, "values": {"sites": {"Mg1": {"Vzz_1e21_V_per_m2": 0.29, "asymmetry": 0.5, "isotope": "25Mg", "quadrupole_coupling_size_MHz": 1.37, "highest_NQR_line_MHz": 0.394}, "Mg2": {"Vzz_1e21_V_per_m2": 0.31, "asymmetry": 0.18, "isotope": "25Mg", "quadrupole_coupling_size_MHz": 1.47, "highest_NQR_line_MHz": 0.44}, "Mg3": {"Vzz_1e21_V_per_m2": -0.46, "asymmetry": 0.32, "isotope": "25Mg", "quadrupole_coupling_size_MHz": 2.22, "highest_NQR_line_MHz": 0.652}, "Mg4": {"Vzz_1e21_V_per_m2": -0.16, "asymmetry": 0.04, "isotope": "25Mg", "quadrupole_coupling_size_MHz": 0.775, "highest_NQR_line_MHz": 0.232}, "Mg5": {"Vzz_1e21_V_per_m2": -0.21, "asymmetry": 0.76, "isotope": "25Mg", "quadrupole_coupling_size_MHz": 1.01, "highest_NQR_line_MHz": 0.277}, "Mg6": {"Vzz_1e21_V_per_m2": -1.16, "asymmetry": 0.12, "isotope": "25Mg", "quadrupole_coupling_size_MHz": 5.58, "highest_NQR_line_MHz": 1.67}, "Mg7": {"Vzz_1e21_V_per_m2": -0.41, "asymmetry": 0.51, "isotope": "25Mg", "quadrupole_coupling_size_MHz": 1.97, "highest_NQR_line_MHz": 0.565}, "Ti": {"Vzz_1e21_V_per_m2": -1.09, "asymmetry": 0.12, "isotope": "49Ti", "quadrupole_coupling_size_MHz": 6.51, "highest_NQR_line_MHz": 1.39}, "Cu": {"Vzz_1e21_V_per_m2": -2.71, "asymmetry": 0.28, "Vzz_axis": "along b (towards a neighbouring Ti)", "isotope": "63Cu", "quadrupole_coupling_size_MHz": 14.4, "highest_NQR_line_MHz": 7.29}}}, "ground_state": {"method": "r²SCAN", "program": "dft", "energy_above_hull_meV_per_atom": 80, "magnetic_order": "antiferromagnetic"}, "notes_on_the_results": {"notes": ["By Löwdin's projections, Cu's d orbitals hold 9.84 electrons, and dxy + dx²−y² − (dxz + dyz)/2 − dz² is +0.01, with z along the axis of Vzz. These counts move charge from anions to cations, so they compare only between sites with like neighbours, and to about 0.03 electron. A positive imbalance makes Vzz more positive, but uneven p orbitals, which aren't counted, often outweigh it.", "At Mg1, Mg2, Mg3, Mg4, Mg5, Mg6, Mg7 and Ti, a coarser mesh of k-points may change the gradient by up to a quarter, or by 0.04 × 10²¹ V/m² where it is small."]}, "run_times": {"this_property": ["r²SCAN single point with electric field gradients, 2 runs (32 atoms, spin-polarised): 2.1 min (96 k-points) and 6.3 min (160 k-points) on 16 vCPUs (Intel Xeon).", "r²SCAN single point (32 atoms, 324 k-points, spin-polarised): 6.8 min on 16 vCPUs (Intel Xeon).", "Together these used 4.1 vCPU-hours."]}}